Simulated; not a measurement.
{"step": "TiCpCl3* → Ti(cyclo[CCHCHCHCH])Cl3* + H*", "covered_by": "Ti*, 26 in the cell, or 19.0 a nm²", "abbreviations": {"Cp": "cyclopentadienyl, C5H5"}, "face": "γ-TiAl(110)", "about": "Part of a network of reactions for the thermal atomic layer deposition of TiAl on itself. The slab was cut from the crystal at rev-vdW-DF2's lattice (a = 2.808, c = 4.064 Å), and is 8.4 Å thick, with its lowest 57% of atoms held and Al outermost. Its indices are those of the usual four-atom cell, whose a is √2 times that one. In rev-vdW-DF2 it had the lowest surface energy, by only 1 to 3%, of 8 endings of 5 low-index faces that aren't polar, each in its smallest cell, at chemical potentials midway between those of the film's equilibria with its two neighbouring solids. In rev-vdW-DF2's tests of this slab with Cl, CO and an adatom, a finer k-mesh than the energies' moved an energy of adsorption by up to 0.02 eV (1.3%), a wider cell (where the site was the same) by 0.02 eV (1.4%), and more held layers by 0.09 eV (6.0%), where the percentages are of those energies' mean size. The film is taken to be this form of the crystal, though it may grow in another, or be amorphous. The clean slab has no moment in rev-vdW-DF2, but r²SCAN+rVV10 has a magnetic state that is 5 meV an atom lower, which isn't used.", "method": "Plane-wave PAW DFT in our DFT code. rev-vdW-DF2 made the structures and vibrations, from starts that learned potentials proposed, and r²SCAN+rVV10, optB88-vdW and RPBE are single points on those structures. optB88-vdW is close kin to rev-vdW-DF2, so their agreement shows little. RPBE has no dispersion, so it binds large fragments too weakly, to the slab and to each other. A star marks what is adsorbed. Energies are electronic, with no zero-point energy unless they say so. PET-MAD ran with D3 dispersion. The slab is Al48Ti36, with its lowest 48 atoms held, in a cell of 1.37 nm² by 30 Å, with a dipole correction. Its k-mesh is 2×2 shifted for structures and 3×3 for energies, which are extrapolated from a Gaussian smearing of 0.2 eV. Each energy had a search for lower electronic states. rev-vdW-DF2's also tested for a magnet, and the other methods have spin only where it found one. In a bond or a structure the slab's atoms are marked (s) and the layer's (l), and z is from the slab's highest atom under the layer alone. Atoms count as bonded within 1.22 times the sum of their covalent radii plus 0.1 Å, and hollows of different stacking aren't told apart. Wavenumbers are with the slab held still, so by the reduced mass the stretch of a bond to one of its atoms is too low, by up to about half where that atom is much the lighter. The layer is held still too, so the stretch of a heavy atom's bond to one of its light atoms can be several times too low. The layer serves as the surface. Its atoms stay near their places in the lowest arrangement found in which all touch the slab, and none of the slab's moves by over about 1.8 Å. Each energy is taken against that layer alone. Whatever the equation names is added to the whole layer. Whether such a layer would form, or last at a process's temperature, isn't tested here. Each reactant and product is at its lowest found, in a cell of its own with the whole layer.", "the_layer_alone_in_rev-vdW-DF2": {"copies_by_their_bonds": {"Ti to 4 Al and 1 Ti": 12, "Ti to 1 Al": 10, "Ti to 2 Al": 4}, "contacts_of_bonding_length_between_copies": {"Ti–Ti": 82}}, "search": "The learned potential PET-MAD began 36 scans and 80 guesses with the bonds half made, and refined the lowest. Another search began from a low pose of TiCpCl3* that DFT had relaxed. DFT tried only the lowest few paths, and a lower one may exist. Moves between sites are taken to be faster than the step.", "known_errors": ["Against 15 barriers of small molecules on Ru, Rh, Ir and NiAl, derived from measurements (three are those of functionals that match molecular beams, one of them RPBE), the mean absolute error was 0.41 eV (46% of the mean size) in rev-vdW-DF2, 0.50 (55%) in r²SCAN+rVV10, 0.35 (39%) in optB88-vdW and 0.16 (18%) in RPBE. On average rev-vdW-DF2 put the 7 from the gas 0.56 eV (77%) too low, the 5 splittings on the surface 0.29 eV (31%) too low and the 3 recombinations 0.28 eV (22%) too high. In rev-vdW-DF2, 29 differences between them of over 0.2 eV (0.87 on average) were 58% off, and 86% had the right sign. So rev-vdW-DF2 missed our pass mark (0.2 eV and 25%, with differences under 50% off and 85% right in sign). RPBE met it. Trends between faces are barely tested. No measured case had a halogen, a precursor or a large ligand, or was on Mo or a silicide.", "In all 26 whole reactions that were checked against tabulated enthalpies (of metal halides, carbonyls and RuO₄), all four methods put the way from the gaseous precursor to the film too far uphill, by a mean 1.6 to 1.9 eV a molecule (47% to 57% of the mean size). Their spread doesn't show this error, and how it's shared among the steps is unknown.", "That check is of clean faces. Among spectators only two values were checked, water's binding among O on Ru and CO's barrier to burning among O on Rh (with 0.44 of a layer, against the measured 0.5), and the mean absolute error was 0.18 eV (20% of the mean size) in rev-vdW-DF2, 0.33 (37%) in r²SCAN+rVV10, 0.18 (21%) in optB88-vdW and 0.27 (30%) in RPBE. These are too few for a pass.", "A lower arrangement may exist. A fragment that is no step's reactant has seldom had such a start.", "Of 161 random states and tops on covered faces, a search twice as long from another seed found one lower by over 0.1 eV for 29 (18%), by 1.12 eV at most, and only a higher one for 25. It found one for 1 of the 2 that had none.", "In 14 random cases with no spin in the narrower cells, VASP's r²SCAN+rVV10 gave the saddles' heights over their two ends within 0.008 eV of this program's on average (1.0% of their mean size), and 0.04 eV at worst."], "outcome": "The top is a saddle that was converged on DFT's forces, with a negative curvature along its mode. DFT relaxations from its two sides gave the structures before and after it. Those could stop at 0.05 eV/Å, so either may be a shelf and no true minimum.", "top_above_the_reactants_eV": {"covered": {"rev-vdW-DF2": 0.78, "r²SCAN+rVV10": 0.78, "optB88-vdW": 0.85, "RPBE": 0.87, "range": "0.09 eV, 11% of their mean size (0.07 eV without RPBE)"}, "clean": {"optB88-vdW": 1.19, "RPBE": 1.73}}, "top_above_the_free_molecule_eV": {"covered": {"r²SCAN+rVV10": -5.76, "optB88-vdW": -5.19, "RPBE": -3.51, "signs": "agree"}, "clean": {"r²SCAN+rVV10": 0.13, "optB88-vdW": 0.11, "RPBE": 1.52}}, "rise_of_the_top_from_the_clean_face_eV": {"r²SCAN+rVV10": -5.9, "optB88-vdW": -5.3, "RPBE": -5.02, "signs": "agree"}, "rates": {"about": "By transition-state theory, at kT/h over the highest in free energy of the top and the two sides, with no tunnelling, diffusion or count of equivalent paths. Where two fragments meet, a constant is per site, and is to be multiplied by both coverages. The adsorbate's atoms vibrate harmonically on a rigid slab, with imaginary modes and those under 50 cm⁻¹ raised to that, which understates the entropy of what is loosely bound. They leave out the layer's own vibrations and the entropy of its arrangements. The products apart have no energy here, so no rise to them is counted.", "°C": [200, 300, 400], "forward": {"rev-vdW-DF2_zero_point_change_to_the_top_eV": -0.17, "rev-vdW-DF2_prefactor_over_the_top_at_300_°C_per_s": "3.6e+12", "log10_rate_constant_per_s": {"rev-vdW-DF2": [5.9, 7.1, 8.0], "r²SCAN+rVV10": [5.9, 7.1, 8.0], "optB88-vdW": [5.3, 6.6, 7.5], "RPBE": [4.9, 6.3, 7.3], "range": [1.0, 0.8, 0.7], "range_without_RPBE": [0.6, 0.5, 0.5]}}}, "in_rev-vdW-DF2": {"apart": {"TiCpCl3*": "Ti to 4 Ti; C to 1 Ti (×2); Cl to 1 Ti; Cl to 2 Ti (×2)", "H*": "H to 3 Ti"}, "along_the_path": {"before": {"eV_against_the_top_on_the_structures_mesh": -0.77, "parting_C10–H11_Å": 1.1, "bonded": "Ti to 4 Ti; C to 1 Ti (×2); Cl to 1 Ti; Cl to 2 Ti (×2)"}, "top": {"eV_against_the_top_on_the_structures_mesh": 0.0, "parting_C10–H11_Å": 1.44, "bonded": "Ti to 4 Ti; C to 1 Ti (×2); H to 1 Ti; Cl to 1 Ti; Cl to 2 Ti (×2)"}, "after": {"eV_against_the_top_on_the_structures_mesh": -0.91, "parting_C10–H11_Å": 2.65, "bonded": "Ti to 4 Ti; C to 1 Ti; H to 3 Ti; Cl to 1 Ti; Cl to 2 Ti (×2)"}}, "at_the_top": {"bonds_to_the_slab_Å": {"Ti1–Ti(l)": [3.01, 3.05, 3.05, 3.25], "C2–Ti(l)": [2.38], "C10–Ti(l)": [2.17], "H11–Ti(l)": [1.81], "Cl12–Ti(l)": [2.39], "Cl13–Ti(l)": [2.45, 2.49], "Cl14–Ti(l)": [2.44, 2.53]}, "own_bonds_Å": {"Ti1–C2": 2.29, "Ti1–C4": 2.32, "C2–C4": 1.43, "Ti1–C6": 2.38, "C4–C6": 1.42, "Ti1–C8": 2.37, "C6–C8": 1.41, "Ti1–C10": 2.34, "C2–C10": 1.45, "C8–C10": 1.43, "Ti1–Cl12": 2.51, "Ti1–Cl13": 2.6, "Ti1–Cl14": 2.59}, "bader_charge_e": "not given, as its basins were doubtful", "work_function_eV": {"the_layer_alone": 3.67, "with_it": 3.82}, "wavenumbers_cm-1": "1091i 50 82 90 127 151 164 170 181 187 191 210 219 238 246 254 317 340 382 496 564 601 669 785 799 827 840 882 968 1022 1049 1091 1178 1279 1322 1383 1402 1623 2908 3124 3135 3145"}}, "notes": ["TiCpCl3* is bound differently on the clean face (Cl to 1 Al (×2)), so the two faces' values are of unlike states.", "The two faces' tops are bound in unlike ways, so their difference includes a change of path."], "doubts": ["Some of these results are doubtful; see the notes after them."], "notes_on_the_results": {"doubts": ["TiCpCl3* moves distant atoms of the slab or the layer by up to 0.7 Å, so its energy may include a change of the face itself.", "In rev-vdW-DF2 4 of 5 starts of TiCpCl3* didn't stay as they were. The lowest of those became TiCpCl* + 2 Cl*, 1.72 eV below the given state, which may be short-lived.", "On PET-MAD 87 of 112 starts of TiCpCl3* broke up, so it may split as it lands. Its state is only the lowest that stayed whole.", "TiCpCl3* on the clean face has a moment, but r²SCAN+rVV10 would make the whole slab a magnet. So that method ran without spin, and its energy includes rev-vdW-DF2's change with spin, of -0.10 eV.", "TiCpCl3* on the clean face has a moment in RPBE that differs from rev-vdW-DF2's by over 2 μB, so that energy may include the slab's own magnetism.", "H* moves distant atoms of the slab or the layer by up to 1.02 Å, so its energy may include a change of the face itself.", "The top moves distant atoms of the slab or the layer by up to 0.67 Å, so its energy may include a change of the face itself.", "The clean face's top has a moment, but r²SCAN+rVV10 would make the whole slab a magnet. So that method ran without spin, and its energy includes rev-vdW-DF2's change with spin, of -0.02 eV.", "The clean face's top has a moment in RPBE that differs from rev-vdW-DF2's by over 2 μB, so that energy may include the slab's own magnetism."]}, "run_times": ["a search for a fragment's layers with the learned potential PET-MAD (112 atoms): 2,841 s on 16 vCPUs (AMD EPYC).", "anneals by molecular dynamics, and relaxations with a learned potential, and not DFT (110 atoms): 113 s on one shared H100.", "relaxations with a learned potential, and not DFT (110 atoms): 1 s on one shared H100.", "rev-vdW-DF2 relaxation of a slab in our DFT code, 2 runs (110 atoms): 141 to 293 s each on 16 vCPUs (AMD EPYC).", "rev-vdW-DF2 single point on a slab in our DFT code, with a search for lower electronic states, 4 runs (110 to 124 atoms): 38 to 1,601 s each on 16 vCPUs (AMD EPYC, Intel Xeon).", "a search for a fragment's poses with the learned potential PET-MAD (124 atoms): 2,460 s on 16 vCPUs (AMD EPYC).", "a search for a step's saddles with the learned potential PET-MAD, 2 runs (124 atoms): 5,014 to 5,352 s each on 16 vCPUs (AMD EPYC).", "rev-vdW-DF2 search for a saddle and its ends in our DFT code, with the learned potential PET-MAD choosing the steps, 2 runs (124 atoms): 3,146 to 11,123 s each on 16 vCPUs (AMD EPYC, Intel Xeon).", "r²SCAN+rVV10 single point on a slab in our DFT code, with a search for lower electronic states, 2 runs (110 to 124 atoms): 228 to 706 s each on 16 vCPUs (AMD EPYC, Intel Xeon).", "optB88-vdW single point on a slab in our DFT code, with a search for lower electronic states, 2 runs (110 to 124 atoms): 131 to 175 s each on 16 vCPUs (AMD EPYC, Intel Xeon).", "RPBE single point on a slab in our DFT code, with a search for lower electronic states, 2 runs (110 to 124 atoms): 66 to 139 s each on 16 vCPUs (AMD EPYC, Intel Xeon).", "rev-vdW-DF2 relaxation of a held top in our DFT code, with the learned potential PET-MAD choosing the steps (124 atoms): 644 s on 16 vCPUs (Intel Xeon).", "rev-vdW-DF2 force constants of an adsorbate by finite differences in our DFT code, 3 runs (124 atoms): 625 to 857 s each on 16 vCPUs (AMD EPYC)."]}